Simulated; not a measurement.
{"formula": "Tl2Pb3Br8", "space_group": "C2/m", "property": "effective masses", "method": {"name": "r²SCAN+rVV10 without spin–orbit coupling or phonons, as the bare bands' conductivity masses, averaged over each edge's carriers at 300 K", "program": "The DFT code and BoltzTraP2 26.3.1", "known_error": "Without spin–orbit coupling, masses in compounds of Tl, Pb, Bi, Po or At can be far off, and in our tests on two lead chalcogenides were about four times the measured ones or more."}, "notes": ["A carrier's mass is the harmonic mean over directions.", "The distance to the next band is the least at one k-point, among the states within 0.1 eV of the edge.", "Spin–orbit coupling on its heavy atoms can change the masses markedly.", "Coordinates of k are in the reciprocal axes of the conventional cell.", "The remaining notes are on the crystal's structure and ground state.", "Without spin–orbit coupling, the gap in r²SCAN+rVV10 of a halide of Tl or Pb is typically about 10% too narrow.", "With spin–orbit coupling a gap in r²SCAN+rVV10 is usually too narrow, so it needn't be nearer the real one than the gap without."], "structure": {"cell": {"a": 16.025, "b": 8.699, "c": 7.602, "beta": 108.37}, "sites": [["Tl", "4i", 0.2626, 0, 0.8338], ["Pb", "2a", 0, 0, 0], ["Pb", "4h", 0, 0.2594, 0.5], ["Br", "4i", 0.1146, 0, 0.4033], ["Br", "4i", 0.3807, 0, 0.5533], ["Br", "8j", 0.1125, 0.2423, 0.9024]], "relaxed_in": "r²SCAN+rVV10", "starting_structure": "a calculated one from the Open Quantum Materials Database"}, "values": {"electron_mass_mₑ": 0.58, "electron_masses_by_direction_mₑ": {"along b": 0.37, "at 13° from [101]": 0.72, "at 22° from c": 0.95}, "electron_density_of_states_mass_mₑ": 0.61, "effective_density_of_conduction_states_at_300_K_per_cm3": 1.2e+19, "conduction_bottom_at": "zone-boundary point k = (1, 0, 0)", "distance_to_the_next_conduction_band_eV": 0.48, "hole_mass_mₑ": 1.0, "hole_masses_by_direction_mₑ": {"at 20° from the normal to the ab plane": 0.45, "along b": 2.5, "along [10−1]": 2.9}, "hole_density_of_states_mass_mₑ": 1.4, "effective_density_of_valence_states_at_300_K_per_cm3": 3.9e+19, "valence_top_at": "Γ", "distance_to_the_next_valence_band_eV": 0.33}, "ground_state": {"method": "r²SCAN+rVV10", "program": "dft", "energy_above_hull_meV_per_atom": 69, "magnetic_order": "none"}, "run_times": {"this_property": ["r²SCAN+rVV10 single point with band energies, 5 runs (13 atoms, 24 k-points): from 11 s (bands at 37 k-points) to 27 s (bands at 320 k-points) on 16 vCPUs, summing to 89 s.", "BoltzTraP2, band interpolation and Boltzmann transport (13 atoms, 6 bands, 501 irreducible k-points): 3 s on 4 vCPUs (Intel Xeon).", "Together these used 24 vCPU-minutes."]}}